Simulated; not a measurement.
{"formula": "Ru2PtGa4", "space_group": "I4/mmm", "property": "relaxed structure and formation energy", "method": {"name": "r²SCAN", "program": "our DFT code", "known_error": "On alloys and other crystals with few anions or none in our tests, it missed measured formation enthalpies by 0.05 eV per atom and volumes by 1.5% on average. Its competing phases and elements may have used any of our builds. Put on one zero, their energies agreed within 0.13 meV per atom in nine of ten, but about one magnetic run in fifty ended in another state."}, "notes": ["A learned potential took the relaxation's first steps, and DFT finished it. No distortion of lower symmetry was looked for, except any that an order of spins or orbitals brings, so the crystal may be unstable against one.", "The values with spin–orbit coupling rest on a further run, with no atom moved. All the others leave it out. In our tests on six compounds, our DFT code and VASP differed by 0.01 eV per atom on average in the coupling's effect on the formation energy.", "The hull is built from a list of measured and predicted phases of these elements, in the same method. Most of those were relaxed by a learned potential and then loosely by DFT, which in a few left the potential's cell as it was.", "In our tests the cohesive energies of 22 transition metals missed by 0.4 eV per atom on average, and a compound carries its elements' errors in proportion.", "The states at the Fermi level are averaged over about 0.1 eV.", "The formation energy is relative to hcp Ru, fcc Pt and α-Ga.", "Our list of phases has no other structure of this formula, so none was compared."], "values": {"formation_energy_eV_per_atom": -0.41, "energy_above_hull_meV_per_atom": 93, "cohesive_energy_eV_per_atom": 4.64, "band_gap_eV": 0.0, "states_at_fermi_level_per_eV_per_atom": 0.43, "unenhanced_sommerfeld_coefficient_mJ_per_K2_per_mol_of_atoms": 1.01, "density_g_per_cm3": 10.55, "volume_Å3_per_atom": 15.21, "magnetic_order": "none", "formation_energy_with_spin_orbit_eV_per_atom": -0.399, "band_gap_with_spin_orbit_eV": 0.0, "states_at_fermi_level_with_spin_orbit_per_eV_per_atom": 0.44, "dimensions_of_bonding": 3, "is_polar": false, "nearest_neighbours_Å": {"Pt–Ga": 2.59, "Ru–Ga": 2.59}, "neighbours": {"Ru": "8 Ga at 2.59 Å, 2 Pt at 2.97 Å and 2 Ru at 3.02 Å [distorted cuboctahedron]", "Pt": "8 Ga at 2.59 Å and 4 Ru at 2.97 Å [distorted cuboctahedron]", "Ga": "4 Ru at 2.59 Å, 2 Pt at 2.59 Å and 6 Ga (4 at 2.97 and 2 at 3.02 Å)"}, "lowest_mixture_of_other_formulas": [{"formula": "RuGa2", "space_group": "Fddd", "share_of_atoms": 0.429, "formation_energy_eV_per_atom": -0.439, "structure_is_from": "the Materials Project"}, {"formula": "Ru2PtGa3", "space_group": "Cmmm", "share_of_atoms": 0.429, "formation_energy_eV_per_atom": -0.498, "structure_is_by_analogy": true}, {"formula": "PtGa", "space_group": "P6_3/mmc", "share_of_atoms": 0.143, "formation_energy_eV_per_atom": -0.708, "structure_is_from": "Alexandria"}], "energy_above_that_mixture_meV_per_atom": 93}, "structure": {"cell": {"a": 5.939, "c": 6.036}, "sites": [["Ru", "4c", 0, 0.5, 0], ["Pt", "2a", 0, 0, 0], ["Ga", "8f", 0.25, 0.25, 0.25]], "relaxed_in": "r²SCAN", "before_relaxation": {"source": "a calculated one from the Alexandria database", "space_group": "I4/mmm", "cell": {"a": 6.025, "c": 6.07}, "sites": [["Ru", "4c", 0, 0.5, 0], ["Pt", "2a", 0, 0, 0], ["Ga", "8f", 0.25, 0.25, 0.25]]}}, "notes_on_the_results": {"notes": ["No lower state came from starting with parallel or opposed spins."]}, "run_times": {"relaxation_and_ground_state": ["The learned potential PET-MAD, first guess at the structure, which DFT may not use (7 atoms): 11 s on 4 vCPUs (Intel Xeon).", "Our DFT code, r²SCAN single point, 12 runs: from 6 s (7 atoms, 7×7×7 k-mesh, light settings) to 43 s (14 atoms, 144 k-points, spin-polarised, light settings) on 4 vCPUs (Intel Xeon), summing to 3.6 min.", "Our DFT code, r²SCAN relaxation (7 atoms, 7×7×7 k-mesh, 5 steps): 12 s on 4 vCPUs (Intel Xeon).", "Our DFT code, r²SCAN single point with band energies (7 atoms, 8×8×8 k-mesh, bands at 197 k-points): 21 s on 4 vCPUs (Intel Xeon).", "Our DFT code, r²SCAN single point with density of states (7 atoms, 6×6×6 k-mesh, 12×12×12 k-mesh for the density of states): 22 s on 4 vCPUs (Intel Xeon).", "Our DFT code, r²SCAN+SOC single point with density of states (7 atoms, 6×6×6 k-mesh, 12×12×12 k-mesh for the density of states): 17 s on 16 vCPUs (Intel Xeon).", "Together these used 24 vCPU-minutes."]}}